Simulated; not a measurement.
{"title": "Diffusion of Au through Ti₂N, by Ti vacancies", "series": ["Au in conducting nitrides, on a metal's site", "Guests in Ti₂N, on the Ti site"], "method": "Plane-wave PAW DFT in our DFT code, in a neutral periodic cell of the ideal crystal, of fixed size, at 0 K, with no zero-point energy or spin–orbit coupling. The learned potential PET-MAD-S 1.6 proposed starting structures, and gives none of the values. r²SCAN relaxed them with quicker settings: a 2×2×2 k-mesh, a smearing of 0.2 eV, coarser grids, larger cores for a host's late metals, and plane waves that fade out around 390 eV. r²SCAN's energies are single points at those structures, on a 6×6×6 mesh (interpolated from a coarser one) with that cutoff at 510 eV and a search for lower electronic and magnetic states, and are extrapolated from a smearing of 0.1 eV to none. PBEsol, RPBE and optB86b-vdW gave single points on the coarse mesh, with spin only where r²SCAN has moments and with those structures stretched to each one's own lattice, and take r²SCAN's correction for the mesh.", "search": "The potential found 33 forms and tried 133 paths between them. r²SCAN then made 22 relaxations, screened the saddles that could matter by single points, and made 19 climbing-image elastic bands, from bent starts. No saddle's vibrations were calculated. The search allows one vacancy, within 5.2 Å of the guest, and at most one host atom on a wrong site, so it leaves out clusters of vacancies. This is diffusion through the perfect lattice, while in a real film grain boundaries are often much faster.", "definitions": "The migration barrier is the highest saddle of the lowest path found on which the guest can travel without end, over the defect's lowest form. The pair has to travel as a whole, so the vacancy must also get round the guest, or leave it and come back. A binding energy is positive where the two attract. The activation energies are the highest saddle over the lone guest on its site, with and without the cost of making the vacancy, and hold at low temperature while few guests are paired. But where a vacancy costs less than the binding energy, most guests on these sites are paired in equilibrium, so the one with equilibrium vacancies counts from the pair, and equals the migration barrier. Clusters aren't allowed for. A guest that prefers another sort of site has to pay that difference too. A removed host atom goes to a reservoir at either of two limits. Each is where the host meets that pure element (hexagonal close-packed Ti; N₂ gas) or, if that comes first, where the other element's vacancies cost nothing. Each method has its own limits, which are named as in r²SCAN. These are outer bounds, which ignore antisites, the host's other compounds and any that the guest would form. A relaxation volume is by how much the defect would swell the crystal at a fixed shape (which the bulk modulus also assumes), and directions are on the conventional cell's three axes.", "known_errors": "Against measurements, the main method's activation energies with equilibrium vacancies, taken at a pure element's chemical potential or midway between the two and not at these records' narrower limits, were 51% off on average (2.25 eV, and at worst 101% too high, for Mo in MoSi₂) for 10 cases in TiC, ZrC, NbC, NiAl, MoSi₂, TiSi₂, CoSi₂ and TiN, and 9 were too high. That misses our mark for the values. The other functionals erred alike. The cell's size and the search's limits explain a part. The rest, which wasn't tested, is probably that real samples are off stoichiometry, and diffuse by clusters of defects or along boundaries. So diffusion in a real film may be many decades faster. The barrier wasn't checked apart from the other terms. In tests, a final mesh 1.6 times as dense moved 9 barriers by 0.01 eV on average (0.4% of their size, and 0.03 eV at most), and 21 vacancies' formation energies by 0.03 eV on average (1.4% of their size, and 0.13 eV at most). Cells of twice the size moved 14 barriers by 0.09 eV on average (3.0% of their size, and 0.39 eV at most), and 12 vacancies' formation energies by 0.07 eV on average (2.3% of their size, and 0.29 eV at most). VASP in our DFT code's place moved 7 barriers by 0.01 eV on average (0.3% of their size, and 0.02 eV at most), and 4 vacancies' formation energies by 0.01 eV on average (0.3% of their size, and 0.02 eV at most). The search can miss a lower path or form. Of 53 routes that a test searched again, twice as hard and with other potentials, 4 ended with a saddle or a resting form over 0.1 eV lower, and 2 with one that much higher, by up to 23% of the barrier. Binding energies are less sure in proportion. The denser mesh moved 7 of them by 0.03 eV on average (9% of their size, and 0.06 eV at most), and the larger cells moved 10 by 0.04 eV (10%, and 0.14 eV at most).", "doubts": ["Some of these results are doubtful; see the notes after them."], "host": {"name": "Ti₂N", "structure": "anti-rutile", "space_group": "P4_2/mnm (136)", "r²SCAN lattice constants, Å": [4.935, 4.935, 3.023], "r²SCAN bulk modulus, GPa": 217, "supercell": "96 sites, at least 11.57 Å from their images", "formation energy, eV per atom": {"r²SCAN": -1.47, "PBEsol": -1.47, "RPBE": -1.18, "optB86b-vdW": -1.45}, "r²SCAN chemical potentials, in eV from the pure elements'": {"Ti-rich": {"Ti": 0.0, "N": -4.4}, "N-rich": {"Ti": -2.2, "N": 0.0}}}, "values": {"migration barrier, eV": {"r²SCAN": 2.39, "PBEsol": 2.42, "RPBE": 2.19, "optB86b-vdW": 2.36}, "vacancy's formation energy, eV": {"against pure Ti": {"r²SCAN": 3.86, "PBEsol": 4.1, "RPBE": 3.46, "optB86b-vdW": 3.94}, "Ti-rich": {"r²SCAN": 3.86, "PBEsol": 4.1, "RPBE": 3.46, "optB86b-vdW": 3.94}, "N-rich": {"r²SCAN": 1.66, "PBEsol": 1.89, "RPBE": 1.69, "optB86b-vdW": 1.76}}, "activation energy with equilibrium vacancies, eV": {"Ti-rich": {"r²SCAN": 4.69, "PBEsol": 4.99, "RPBE": 4.27, "optB86b-vdW": 4.74}, "N-rich": {"r²SCAN": 2.48, "PBEsol": 2.78, "RPBE": 2.5, "optB86b-vdW": 2.57}}, "binding energy of the lowest pair, eV": {"r²SCAN": 1.57, "PBEsol": 1.53, "RPBE": 1.38, "optB86b-vdW": 1.56}, "activation energy at a fixed concentration of vacancies, eV": {"r²SCAN": 0.82, "PBEsol": 0.89, "RPBE": 0.81, "optB86b-vdW": 0.8}, "the path's highest hop that moves the guest": {"in which": "the guest moves 2.45 Å", "its top over the lowest pair, eV": {"r²SCAN": 1.0, "PBEsol": 1.0, "RPBE": 0.82, "optB86b-vdW": 0.92}}, "directions": "That barrier is for travel along [0 0 1] or any equivalent. A vacancy that goes further than 5.2 Å from the guest wasn't tried, and might open more directions at that barrier.", "migration barrier in all three dimensions (an upper bound), eV": {"r²SCAN": 2.78, "PBEsol": 2.79, "RPBE": 2.52, "optB86b-vdW": 2.68}, "agreement": "r²SCAN, PBEsol, RPBE and optB86b-vdW put the migration barrier from 2.19 to 2.42 eV, a spread of 10% of r²SCAN's value."}, "rates": {"about": "Each is log₁₀ of a rate in s⁻¹, as ν exp(−E/kT) with that functional's energy. ν is 5.1 THz, the frequency in a sine-shaped well of the limiting hop's r²SCAN height, length and mass. That leaves out the entropy and the number of equivalent hops, which can add two or more decades, and an error of 0.1 eV is 0.75 decades at 400 °C.", "one pair's passages over the highest saddle": {"100 °C": {"r²SCAN": -19.6, "PBEsol": -20.0, "RPBE": -16.8, "optB86b-vdW": -19.2}, "400 °C": {"r²SCAN": -5.2, "PBEsol": -5.4, "RPBE": -3.7, "optB86b-vdW": -5.0}, "800 °C": {"r²SCAN": 1.5, "PBEsol": 1.3, "RPBE": 2.4, "optB86b-vdW": 1.6}}}, "the lowest form, in r²SCAN": {"form": "The guest is on a site of Ti, 0.2 Å from its centre. Empty or shared sites: N (1.9 Å from the guest), N (2.0 Å from the guest), Ti (2.9 Å from the guest). An atom of N (3.6 Å from the guest) lies off the sites, 1.94 Å from an atom of Ti. An atom of N (3.7 Å from the guest) lies off the sites, 1.98 Å from an atom of Ti.", "guest's nearest atoms' distances, Å": {"N": [2.38], "Ti": [2.7, 2.8, 2.81, 2.84, 3.01, 3.07, 3.08, 3.08]}, "guest's moment, μB": 0.0, "relaxation volume, Å³": -1.1, "atoms around the guest (x y z from it, Å)": "N -1.70 -1.66 -0.01; Ti 1.65 2.13 -0.12; Ti -0.83 2.22 1.48; Ti 2.31 -0.49 1.52; Ti 2.33 -0.49 -1.54; Ti -2.57 -0.54 1.47; Ti -0.13 -0.19 -3.06; Ti -0.67 -2.62 1.48; Ti -0.66 -2.62 -1.49; Ti -2.63 -0.62 -1.50; Ti -0.12 -0.16 3.10"}, "the highest saddle, in r²SCAN": {"on a hop in which": "an atom of Ti moves 2.76 Å", "guest's nearest atoms' distances, Å": {"N": [2.39, 2.45], "Ti": [2.64, 2.78, 2.84, 2.84, 2.88, 2.91, 2.98]}, "guest's moment, μB": 0.0, "relaxation volume, Å³": 3.1, "atoms around the guest (x y z from it, Å)": "N -1.84 -1.50 -0.30; N 0.88 1.09 -2.01; Ti 2.29 -0.37 1.26; Ti 0.30 2.59 -0.97; Ti -0.21 0.00 2.83; Ti -0.78 -2.46 1.20; Ti -0.93 2.38 1.33; Ti 2.27 -0.33 -1.80; Ti -2.71 -0.39 1.18; Ti -0.75 -2.45 -1.78; Ti -2.76 -0.46 -1.79; Ti -0.22 0.07 -3.32; Ti 1.74 -2.85 -0.30; N -1.72 -1.42 2.69"}, "path": {"about": "Energies here are r²SCAN's with the quicker settings, over form A, which is the lowest with the final ones. These hops can be repeated without end, and each round advances the guest by 3.02 Å along [0 0 1] on average.", "forms": {"A": {"energy, eV": 0.0, "form": "The guest is on a site of Ti, 0.2 Å from its centre. Empty or shared sites: N (1.9 Å from the guest), N (2.0 Å from the guest), Ti (2.9 Å from the guest). An atom of N (3.6 Å from the guest) lies off the sites, 1.94 Å from an atom of Ti. An atom of N (3.7 Å from the guest) lies off the sites, 1.98 Å from an atom of Ti."}, "B": {"energy, eV": 0.47, "form": "The guest is on a site of Ti, 0.26 Å from its centre. Empty or shared sites: N (1.8 Å from the guest), Ti (3.0 Å from the guest). An atom of N (3.6 Å from the guest) lies off the sites, 1.92 Å from an atom of Ti."}, "C": {"energy, eV": 0.46, "form": "The guest is on a site of Ti, 0.4 Å from its centre. Empty or shared sites: N (1.7 Å from the guest), Ti (2.6 Å from the guest). An atom of N (3.6 Å from the guest) lies off the sites, 1.89 Å from an atom of Ti."}, "D": {"energy, eV": 1.18, "form": "The guest is on a site of Ti, 0.54 Å from its centre. Empty site: Ti (3.0 Å from the guest)."}, "E": {"energy, eV": 0.66, "form": "The guest is on a site of Ti, 0.5 Å from its centre. Empty or shared sites: N (1.7 Å from the guest), Ti (2.5 Å from the guest). An atom of N (3.4 Å from the guest) lies off the sites, 2.0 Å from an atom of Ti."}, "F": {"energy, eV": 0.34, "form": "The guest is on a site of Ti, 0.33 Å from its centre. Empty or shared sites: N (1.8 Å from the guest), Ti (2.7 Å from the guest). An atom of N (3.6 Å from the guest) lies off the sites, 1.93 Å from an atom of Ti."}}, "hops": [{"from": "A", "to": "B", "in which": "an atom of N moves 2.3 Å", "top, eV": 1.8}, {"from": "B", "to": "C", "in which": "an atom of Ti moves 2.76 Å", "top, eV": 2.41}, {"from": "C", "to": "D", "in which": "an atom of N moves 2.3 Å", "top, eV": 2.13}, {"from": "D", "to": "C", "in which": "an atom of N moves 2.3 Å", "top, eV": 2.13}, {"from": "C", "to": "B", "in which": "an atom of Ti moves 2.76 Å", "top, eV": 2.41}, {"from": "B", "to": "A", "in which": "an atom of N moves 2.3 Å", "top, eV": 1.8}, {"from": "A", "to": "E", "in which": "an atom of N moves 2.22 Å", "top, eV": 2.14}, {"from": "E", "to": "F", "in which": "an atom of Ti moves 2.97 Å", "top, eV": 2.39}, {"from": "F", "to": "F", "in which": "the guest moves 2.45 Å", "top, eV": 1.01}, {"from": "F", "to": "E", "in which": "an atom of Ti moves 2.97 Å", "top, eV": 2.39}, {"from": "E", "to": "A", "in which": "an atom of N moves 2.22 Å", "top, eV": 2.14}]}, "notes_on_the_results": {"doubts": ["The host's atoms are arranged otherwise in the lowest pair than round the lone vacancy. The other methods take r²SCAN's choice for each, which may itself make their binding energies differ."]}, "run_times": ["r²SCAN relaxation of the perfect supercell, in our DFT code (96 atoms): 59 s on 16 vCPUs (AMD EPYC).", "r²SCAN single points at the full cutoff, on the fine mesh with a search for lower electronic states, and on the coarse mesh, in our DFT code, 11 runs (95 to 96 atoms): 547 to 2,797 s each on 16 vCPUs (AMD EPYC, Intel Xeon).", "single points in PBEsol, RPBE, optB86b-vdW, in our DFT code, 4 runs (95 to 96 atoms): 85 to 1,523 s each on 8 vCPUs (AMD EPYC, Intel Xeon).", "relaxations of a reference crystal or molecule in each functional, in our DFT code, 8 runs (1 to 6 atoms): 7 to 43 s each on 8 vCPUs (AMD EPYC, Intel Xeon).", "a search for forms and paths with the learned potential PET-MAD-S 1.6, which only proposes structures (95 atoms): 1,095 s on 8 vCPUs (Intel Xeon).", "a stretch of the search for the lowest path, which is many r²SCAN relaxations and elastic bands, in our DFT code, 3 runs (95 atoms): 105 to 3,035 s each on 16 vCPUs (AMD EPYC, AMD EPYC 9755).", "a search for single sites' forms with the learned potential PET-MAD-S 1.6, which only proposes structures, 2 runs (95 to 96 atoms): 126 to 418 s each on 4 vCPUs (AMD EPYC).", "r²SCAN relaxations of one site, in our DFT code, 2 runs (95 to 96 atoms): 54 to 261 s each on 8 vCPUs (AMD EPYC)."]}